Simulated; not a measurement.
{"formula": "C15H11ClO2", "space_group": "P2_1", "property": "Bader charges", "method": {"name": "r²SCAN+rVV10, with Bader's analysis of the density", "program": "our DFT code", "known_error": "In our tests on over 100 crystals, our DFT code's and VASP's mean charges of an element differed by 0.01 e in the median, and by about 0.3 e at most, in perchlorates, where our DFT code's match a calculation with all the electrons."}, "notes": ["Sites are numbered by element in the order of the structure's list, and are given only where an element's atoms differ by 0.05 e or more.", "A Bader charge is not an oxidation state: in a salt it's usually smaller, and in an alloy it also counts how the atoms share the space.", "Our own script averages the atoms' charges, and gives any maximum of the density on a bond between two like atoms of a non-metal or metalloid to those atoms.", "The remaining notes are on the crystal's structure and ground state.", "In a crystal of molecules, the gap in r²SCAN+rVV10 was typically 35 to 45% narrower than by G₀W₀ in our tests."], "values": {"mean_charges_e": {"C": 0.12, "H": 0.07, "O": -1.2, "Cl": -0.24}, "charges_of_unlike_sites_e": {"C1": -0.03, "C2": 0.0, "C3": 0.06, "C4": 0.0, "C5": -0.03, "C6": -0.03, "C7": 0.0, "C8": -0.03, "C9": -0.03, "C10": 0.38, "C11": 0.0, "C12": -0.05, "C13": 0.02, "C14": 1.58, "C15": 0.0}, "mean_basin_volumes_Å3": {"C": 10.0, "H": 6.3, "O": 16.2, "Cl": 31.1}}, "structure": {"cell": {"a": 5.333, "b": 7.712, "c": 13.953, "beta": 90.93}, "sites": [["C", "2a", 0.022, 0, 0.4296], ["C", "2a", 0.0087, 0.6942, 0.8183], ["C", "2a", 0.0418, 0.0504, 0.252], ["C", "2a", 0.0453, 0.3797, 0.7948], ["C", "2a", 0.0887, 0.4695, 0.1072], ["C", "2a", 0.0823, 0.5776, 0.6521], ["C", "2a", 0.089, 0.5161, 0.4816], ["C", "2a", 0.1243, 0.9557, 0.9513], ["C", "2a", 0.1433, 0.34, 0.1736], ["C", "2a", 0.2172, 0.6824, 0.8793], ["C", "2a", 0.2786, 0.8112, 0.945], ["C", "2a", 0.3019, 0.6735, 0.6429], ["C", "2a", 0.3104, 0.61, 0.475], ["C", "2a", 0.3078, 0.3893, 0.8338], ["C", "2a", 0.4179, 0.6896, 0.5548], ["H", "2a", 0.0037, 0.4577, 0.4184], ["H", "2a", 0.0773, 0.8516, 0.1449], ["H", "2a", 0.0329, 0.27, 0.7458], ["H", "2a", 0.1716, 0.0572, 1.0023], ["H", "2a", 0.1952, 0.9277, 0.4238], ["H", "2a", 0.2131, 0.5799, 0.1019], ["H", "2a", 0.244, 0.0395, 0.2649], ["H", "2a", 0.3077, 0.3524, 0.2198], ["H", "2a", 0.3817, 0.7402, 0.7046], ["H", "2a", 0.4436, 0.7967, 0.9905], ["H", "2a", 0.4117, 0.2643, 0.4523], ["O", "2a", 0.3809, 0.5419, 0.8754], ["O", "2a", 0.4587, 0.2729, 0.8334], ["Cl", "2a", 0.4495, 0.6355, 0.364]], "relaxed_in": "r²SCAN+rVV10", "starting_structure": "a measured one from the Crystallography Open Database"}, "ground_state": {"method": "r²SCAN+rVV10", "program": "our DFT code", "energy_above_hull_meV_per_atom": 203, "magnetic_order": "none"}, "run_times": {"this_property": ["Our DFT code, r²SCAN+rVV10 single point with Bader charges (58 atoms, 72 k-points): 66 s on 16 vCPUs (Intel Xeon)."]}}